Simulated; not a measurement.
{"formula": "Pd2HfAl", "space_group": "Fm-3m", "property": "surface energy and work function", "of": {"face": "(1 0 0)", "termination": "half a plane of Pd, with HfAl at 1.60 Å beneath it as cut"}, "method": {"name": "r²SCAN on a slab", "program": "dft", "known_error": "In our r²SCAN tests, work functions were 0.2 eV too low on average and up to 0.7 (37 faces of 16 crystals), and five elements' mean surface energies within 21% of measurement; compounds' are untested."}, "notes": ["The surface stress is rough: in our test on one face of a metal, it went from 0.8 to 1.9 N/m with the mesh and the thickness.", "The cut leaves half of one plane on each side, and a face that ends in a whole plane can have very different values.", "The cut breaks 29.4 Pd–Pd (3.19 Å), 19.6 Pd–Al (2.77 Å), 19.6 Pd–Hf (2.77 Å) and 9.8 Hf–Al (3.19 Å) bonds per nm², for the two new faces together.", "The slab is bare and stoichiometric. A learned potential (PET-OMat) chose its cut and starting positions, from which r²SCAN relaxed it. A reconstruction may have been missed, and no other thickness was tried.", "The values leave out spin–orbit coupling."], "values": {"surface_energy_J_per_m2": 2.01, "work_function_eV": 4.21, "tensile_surface_stress_averaged_over_directions_N_per_m": 2.9, "outer_atoms_move_out_from_slab_middle_A": {"Pd": -0.21}}, "structure": {"cell": {"a": 6.386}, "sites": [["Pd", "8c", 0.25, 0.25, 0.25], ["Hf", "4a", 0, 0, 0], ["Al", "4b", 0.5, 0.5, 0.5]], "relaxed_in": "r²SCAN", "starting_structure": "a calculated one from the Materials Project", "slab": {"atoms": 20, "thickness_A": 16.0, "surface_cell": {"a": 4.52, "b": 4.52, "gamma": 90.0}}}, "ground_state": {"method": "r²SCAN", "program": "dft", "energy_above_hull_meV_per_atom": 0, "magnetic_order": "none"}, "notes_on_the_results": {"notes": ["Another cut of this face gives 2.01 J/m², as the mean of its two sides."]}, "run_times": {"this_property": ["The learned potential PET-OMat, first guess at the structure, which DFT may not use (4 atoms): 17 s on 4 vCPUs (Intel Xeon).", "The learned potential PET-OMat, screening and relaxations of candidate slabs, 3 runs (at most 112 atoms): from 33 s (1 face) to 99 s (8 faces) on 16 vCPUs, summing to 2.9 min.", "r²SCAN relaxation in a fixed cell, 5 runs (cell with vacuum): from 17 s (16 atoms, 64 k-points, 6 steps) to 49 s (32 atoms, 40 k-points, 6 steps) on 16 vCPUs (AMD EPYC), summing to 2.5 min.", "r²SCAN single point, 4 runs (cell with vacuum): from 23 s (20 atoms, 144 k-points) to 40 s (32 atoms, 84 k-points) on 16 vCPUs (AMD EPYC), summing to 2.0 min.", "r²SCAN single point, 5 runs: from 26 s (4 atoms, 2,592 k-points) to 85 s (8 atoms, 1,512 k-points) on 4 vCPUs (AMD EPYC), summing to 3.8 min.", "Together these used 2.3 vCPU-hours.", "These runs were for 5 cuts of its faces together."]}}